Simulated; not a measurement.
{"formula": "BiSc(BO3)2", "space_group": "R-3", "property": "point defect", "of": {"defect": "Sc vacancy"}, "method": {"name": "DD-RSH-CAM supercell at one k-point, with the atoms held where r²SCAN left them after a search in PBEsol, and corrected for its size", "program": "VASP 6.6.1, with our DFT code for the band gap and the permittivities, and pydefect 0.10.1 for the correction"}, "notes": ["Charges from +1 to −3 were calculated, in a supercell of 80 atoms whose images lie 9.9 Å apart. There, at one mean-value k-point, away from Γ, VASP relaxed 24 defect structures with PBEsol, and then, with r²SCAN, the best at each charge that the defect held. A relaxation stops, often at its first step in the second functional, once it is predicted to gain under 4 meV more in the first or 8 meV in the second, and that gain is counted. One that runs out of steps may have up to 50 meV left. The size correction (after Kumagai and Oba) uses a static permittivity of 19 to 22 by axis.", "VASP then ran DD-RSH-CAM on four of the defect's structures and on the perfect cell, with the atoms held. Those are the states that were stable in r²SCAN or might become so, and the hybrid hasn't tested any other charge. The valence-band top is the perfect cell's highest level, moved by r²SCAN's step from its k-point to the true top, and the gap of 6.4 eV is DD-RSH-CAM's by our DFT code. These values leave out spin–orbit coupling, which narrows the ground state's gap by 0.79 eV. DD-RSH-CAM's share of exact exchange falls from 100% at short range to 24% at long range, which is the inverse of the crystal's electronic permittivity, and is half way between at 0.3 Å.", "At a charge of −1 or above, the vacancy's holes can bond the anions around it in many ways. So further starting structures brought those anions together, or moved one towards the empty site. The most promising new structures, if any, were also relaxed in r²SCAN, and count where it finds them clearly lower. A still lower one isn't ruled out.", "Only the nearest neighbours are listed, so longer bonds may be left out.", "In our tests on nine oxides of Zn, Cd or main-group metals, DD-RSH-CAM's gap was always wider than the measured one, by 0.7 eV on average. So this gap may be too wide, and levels may lie nearer one edge or both than is given.", "The remaining notes are on the crystal's structure and ground state.", "With spin–orbit coupling a gap in r²SCAN is usually too narrow, so it needn't be nearer the real one than the gap without."], "caution": "Some of these results are doubtful; see the notes after them.", "values": {"host_band_gap_eV": 6.35, "stable_charges": null, "transition_levels": [{"charges": "+1/0", "above_valence_band_eV": null, "below_conduction_band_eV": null}, {"charges": "0/-3", "above_valence_band_eV": null, "below_conduction_band_eV": null}]}, "structure": {"cell": {"a": 4.949, "c": 16.133}, "sites": [["Bi", "3a", 0, 0, 0], ["Sc", "3b", 0, 0, 0.5], ["B", "6c", 0, 0, 0.2438], ["O", "18f", 0.0341, 0.2937, 0.2448]], "relaxed_in": "r²SCAN", "starting_structure": "a calculated one, made by putting other elements into a structure from the Materials Project or the Crystallography Open Database and relaxing it with the learned potential PET-OMat"}, "ground_state": {"method": "r²SCAN", "program": "our DFT code", "energy_above_hull_meV_per_atom": 0, "magnetic_order": "none"}, "notes_on_the_results": {"notes": ["As the Fermi level rises through the gap, the defect's charge seems to go from +1 to 0, then −3. (+1/0) isn't settled, and came out 1.73 eV above the valence-band top and 4.62 eV below the conduction-band bottom. (0/−3) isn't settled: at a charge of −2, the search for a trapped hole found only one that has at most a quarter of its orbital on any one atom, and whose depth this method can't give. Such a carrier can still be a small polaron that one atom shares with its neighbours. By r²SCAN or r²SCAN+rVV10, with the self-interaction taken out, most that we examined had over two thirds of their orbital on seven atoms. Whatever that state's energy, the charges −1 and −3 cross 1.73 eV above the valence-band top and 4.62 eV below the conduction-band bottom. The charge of 0 may not be stable at all, since the state at a charge of −2 may lie lower.", "Counting from the valence-band top, the study from r²SCAN's energies, in HSE06's gap of 5.1 eV, has (+1/−1) at 0.82 eV; (−1/−3) unsettled at 0.93 eV. That puts (+1/−1) 4.31 eV below HSE06's conduction-band bottom. Not all of that study's levels are settled.", "At a charge of −3, its 6 nearest O (at first 2.11 Å away) move about 0.3 Å outwards. At a charge of 0, with one unpaired electron and 74% of the atoms' spin on one O, one O atom nearby moves 1.2 Å towards the site, and then has 1 O at 1.34 Å, while one other O atom moves 0.7 Å. At a charge of +1, one O atom nearby moves 1.8 Å towards the site, and then has 2 O at 1.43 to 1.48 Å.", "At a charge of +1, DD-RSH-CAM leaves a force of 2.6 eV/Å, net of any in the perfect cell, on an atom, so that state might gain up to some tenths of an eV by relaxing.", "These further numbers aren't settled. By DD-RSH-CAM's own states, at +1, 0, −1 and −3, (0/−3) lies 1.74 eV above the valence-band top.", "The remaining notes are on the crystal's structure and ground state.", "Without spin–orbit coupling, a wide gap in r²SCAN of an oxide of Bi is typically within about 10% of the measured edge of absorption."], "on_the_method": {"known_error": "This sort of defect wasn't checked systematically, but donors' levels deeper than 0.1 eV were 0.4 eV from measured ones on average, and anion vacancies' 0.2 eV."}}, "run_times": {"this_property": ["Our DFT code, r²SCAN DFPT permittivity and Born charges with their ground state (10 atoms, 98 k-points, further k-points of its own for the field's response): 6 s on 16 vCPUs (AMD EPYC).", "Our DFT code, RPA@r²SCAN dielectric matrix at one q-point with its ground state (10 atoms, 4 k-points, 1,024 empty bands, 150 eV screening cutoff): 6 s on 16 vCPUs (AMD EPYC).", "Our DFT code, DD-RSH-CAM single point (10 atoms, 4×4×4 k-mesh): 13 s on 16 vCPUs (AMD EPYC).", "Our DFT code, DD-RSH-CAM's screened stand-in single point with band energies (10 atoms, 4×4×4 k-mesh, bands at 2 k-points): 24 s on 16 vCPUs (AMD EPYC).", "Our DFT code, r²SCAN single point (10 atoms, 98 k-points): 6 s on 4 vCPUs (AMD EPYC).", "Our DFT code, HSE06 single point with band energies (10 atoms, 4×4×4 k-mesh, bands at 2 k-points): 20 s on 16 vCPUs (AMD EPYC).", "Our DFT code, r²SCAN single point with band energies (10 atoms, 196 k-points, bands at 4 k-points): 7 s on 4 vCPUs (AMD EPYC).", "Our DFT code, r²SCAN DFPT Γ-point phonons, permittivity and Born charges with their ground state (10 atoms, 98 k-points, further k-points of its own for the field's response): 19 s on 16 vCPUs (AMD EPYC).", "pydefect, finite-size charge corrections, 36 runs: 2 to 4 s each on 4 vCPUs, summing to 89 s.", "Its runs, timed or not, include those on the perfect crystal, and the semilocal search for the defect's structures."]}}